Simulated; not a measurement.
{"formula": "MnO", "space_group": "Fm-3m", "property": "the optical frequencies, with the atoms that move in each", "method": {"name": "lattice dynamics at Γ, starting from the crystal as relaxed in r²SCAN", "program": "our DFT code", "run_in": "r²SCAN", "as_run": ["Our DFT code calculated the vibrations at Γ from displacements in r²SCAN, for the relaxed crystal, in its magnetic order and averaged over that order's domains."], "in_general": "The harmonic frequencies at the zone centre of the primitive cell are calculated in the ground state's own method and magnetic order, for a metal or an insulator. They leave out the longitudinal shift, anharmonicity and the rest of the zone, so they can't show that a crystal is stable. Against 15 or more crystals' measurements, r²SCAN's and HSE06's highest frequency was typically 2 or 3% off, more if soft. Our DFT code gives the force constants, or VASP the forces on displaced atoms, from which our own scripts take them. The scripts impose the crystal's symmetry and the acoustic sum rule, and find the modes."}, "notes": ["Our DFT code calculated the vibrations at Γ from displacements in r²SCAN, for the relaxed crystal, in its magnetic order and averaged over that order's domains."], "structure": {"cell": {"a": 4.414}, "sites": [["Mn", "4a", 0, 0, 0], ["O", "4b", 0.5, 0.5, 0.5]], "relaxed_in": "r²SCAN", "starting_structure": "a measured one from the Crystallography Open Database"}, "values": {"lowest_optical_vibration_at_Γ_in_cm⁻¹": 236, "highest_vibration_at_Γ_without_the_longitudinal_shift_in_cm⁻¹": 236}, "notes_on_the_results": {"notes": ["Optical vibrations at Γ in cm⁻¹: 236 (×3). Its kinetic energy is 77% O and 23% Mn. In a polar crystal these are the transverse frequencies.", "Each element's frequency in cm⁻¹, if one of its atoms moved in every primitive cell, all in step, with the other atoms held, as a root mean square over sites and directions: Mn 112 and O 208. That leaves out the forces between an atom and its own copies, the nearest 3.1 Å away, so an atom that moved alone could be far faster. The root mean square of all the frequencies at Γ, with the three acoustic ones as zero, is 167 cm⁻¹."]}, "run_times": {"this_calculation": ["Our DFT code, r²SCAN finite-difference Γ-point phonons with their ground state (4 atoms, 432 k-points, spin-polarised): 12 s on 16 vCPUs (Intel Xeon)."]}}